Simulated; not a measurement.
{"series": "Interstitials at the 90° Shockley partial (C core; double period) in 3C-SiC", "what_changes": "the defect", "about": "These values are gathered from the members' own records, and the series may have further members that aren't given here. A pair of members is compared in the methods that have both. The methods disagree on it if two put it in opposite orders, each by more than any stated margin, and it's otherwise too close to tell if one is within that margin. Signs are counted likewise. A percentage is null where the mean size is within the margin. Agreement between methods doesn't show that they're right.", "quantities": [{"quantity": "the binding energy at the best place found, with the Fermi level at mid-gap unless a note says otherwise, in eV (positive for attraction)", "methods_and_checks": ["Plane-wave PAW DFT, on periodic arrays of dislocations 1 to 4 nm apart. r²SCAN relaxed the structures, and the other methods are single points. This kind of calculation missed its small check against measurements. In Si, r²SCAN binds neutral O 44% and neutral B 90% more strongly than measured, and neutral Au 53% more weakly, though measurements average over sites. A weaker check of sites, mostly against images of nitride alloys, passed with 9 of 10: in eight cases in GaN, AlN and diamond (four from one experiment) r²SCAN puts the solute on the observed side of the core, as its size alone would, and in GaN it picks the dislocation that gathers more Al, but not the one that gathers more Mg. Binding energies in other hosts, and the charge levels, are unchecked."], "members": [{"member": "H", "note": "Its charge is 0 at the core and +1 in the perfect crystal.", "r²SCAN": 1.63, "HSE06": 1.25, "dielectric-dependent r²SCAN hybrid": 1.62}, {"member": "He", "r²SCAN": 1.19, "HSE06": 1.15, "dielectric-dependent r²SCAN hybrid": 1.18}, {"member": "Li", "note": "Its charge is +1 at the core and +1 in the perfect crystal.", "r²SCAN": 0.88, "HSE06": 0.86, "dielectric-dependent r²SCAN hybrid": 0.88}, {"member": "B", "note": "Its charge is +1 at the core and +3 in the perfect crystal.", "r²SCAN": 4.67, "HSE06": 4.2, "dielectric-dependent r²SCAN hybrid": 4.64}, {"member": "C", "note": "Its charge is 0 at the core and +1 in the perfect crystal.", "r²SCAN": 5.14, "HSE06": 5.05, "dielectric-dependent r²SCAN hybrid": 5.18}, {"member": "N", "note": "Its charge is 0 at the core and +1 in the perfect crystal.", "r²SCAN": 4.55, "HSE06": 4.41, "dielectric-dependent r²SCAN hybrid": 4.61}, {"member": "O", "note": "Its charge is +2 at the core and 0 in the perfect crystal.", "r²SCAN": 5.46, "HSE06": 5.63, "dielectric-dependent r²SCAN hybrid": 5.67}, {"member": "F", "note": "Its charge is 0 at the core and +1 in the perfect crystal.", "r²SCAN": 3.32, "HSE06": 3.01, "dielectric-dependent r²SCAN hybrid": 3.26}, {"member": "Na", "note": "Its charge is +1 at the core and +1 in the perfect crystal.", "r²SCAN": 3.35, "HSE06": 3.31, "dielectric-dependent r²SCAN hybrid": 3.36}, {"member": "Al", "note": "Its charge is +1 at the core and +3 in the perfect crystal.", "r²SCAN": 2.82, "HSE06": 2.44, "dielectric-dependent r²SCAN hybrid": 2.71}, {"member": "Si", "note": "Its charge is +1 at the core and +3 in the perfect crystal. Its record lists doubts.", "r²SCAN": 5.3, "HSE06": 4.93, "dielectric-dependent r²SCAN hybrid": 5.3}, {"member": "Ni", "r²SCAN": 1.72, "HSE06": 1.6, "dielectric-dependent r²SCAN hybrid": 1.76}], "agreement": {"margin": 0.03, "all methods": {"on_each_member's_sign": {"agree": 12, "disagree": 0}, "on_each_pair's_order": {"agree": 63, "disagree": 2, "too_close_to_tell": 1}}, "HSE06 against r²SCAN": {"on_each_member's_sign": {"agree": 12, "disagree": 0}, "on_each_pair's_order": {"agree": 63, "disagree": 2, "too_close_to_tell": 1}, "mean_difference": -0.182, "mean_absolute_difference_as_percent_of_the_mean_size": 6.3, "mean_absolute_difference_in_changes_between_members_as_percent_of_their_mean_size": 11.4}, "dielectric-dependent r²SCAN hybrid against r²SCAN": {"on_each_member's_sign": {"agree": 12, "disagree": 0}, "on_each_pair's_order": {"agree": 64, "disagree": 0, "too_close_to_tell": 2}, "mean_difference": 0.0117, "mean_absolute_difference_as_percent_of_the_mean_size": 1.4, "mean_absolute_difference_in_changes_between_members_as_percent_of_their_mean_size": 4.1}}}]}